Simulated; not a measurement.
{"formula": "SnS2", "space_group": "P-3m1", "property": "the gap and the moments in a hybrid functional", "method": {"name": "a hybrid functional, starting from the crystal as relaxed in r²SCAN+rVV10", "program": "dft", "settings": {"hybrid": "B3LYP"}, "run_in": "B3LYP", "as_run": ["The DFT code calculated the crystal as relaxed in r²SCAN+rVV10, with no atom moved, in B3LYP, which has 20% exact exchange at every range, with parameters fitted to molecules."], "in_general": "Bands and any moments are made self-consistent in the hybrid from the ground state's magnetic order, with atoms held and without spin–orbit coupling. The less a crystal screens, the more exact exchange it needs. In our tests against 125 nonmagnetic solids' measured gaps, HSE06 was mostly nearer where PBE0 gave under 5 eV, which averaged 0.5 too wide. PBE0 was nearer above. Beyond 6.5 eV both fell short. The DFT code gives the levels and the moments, and our own scripts find the band edges among them."}, "notes": ["The DFT code calculated the crystal as relaxed in r²SCAN+rVV10, with no atom moved, in B3LYP, which has 20% exact exchange at every range, with parameters fitted to molecules."], "values": {"band_gap_by_B3LYP_in_eV": 2.66}, "structure": {"cell": {"a": 3.661, "c": 5.965}, "sites": [["Sn", "1a", 0, 0, 0], ["S", "2d", "1/3", "2/3", 0.2455]], "relaxed_in": "r²SCAN+rVV10", "starting_structure": "a measured one from the Crystallography Open Database"}, "notes_on_the_results": {"notes": ["Band gap (B3LYP): 2.66 eV, indirect, from a point near k = (0.09, 0.09, 0) to a point near k = (0, 0.47, 0.31). The least direct gap is 3.08 eV, at a point near k = (0, 0.46, 0.24). r²SCAN+rVV10's own gap is 1.73 eV, and its least direct gap is 2.20 eV. Here k is in the reciprocal axes of the conventional cell."]}, "run_times": {"this_calculation": ["B3LYP single point with band energies (3 atoms, 196 k-points, bands at 6 k-points): 14 s on 16 vCPUs (AMD EPYC)."]}}